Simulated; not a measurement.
{"formula": "AgMoO2(PO4)", "space_group": "P2_1/c", "property": "point defect", "of": {"defect": "Cl on O's site", "site": ["O", "4e", 0.0373, 0.1644, 0.7556]}, "method": {"name": "r²SCAN supercell at one k-point, searched from several starting structures in PBEsol, relaxed in VASP, given its energies by single points in our DFT code, corrected for its size, and set against HSE06's band edges", "program": "VASP 6.6.1 for the supercells' structures, with our DFT code for their energies, our DFT code for the band edges and the permittivity, our DFT code for the search for higher spins, and pydefect 0.10.1 for the correction", "known_error": "Twenty donors' levels were 0.15 eV from measured ones on average, but the seven deeper than 0.1 eV were 0.4 off and the worst 1.4; formation energies were 0.5 eV off for Schottky and Frenkel pairs, nearly all in halides, and a like calculation of neutral oxygen vacancies was 0.8 eV off. All those tests but the oxygen vacancies' had VASP's energies for the supercells, and not our DFT code's. For those energies the cells weren't relaxed again in our DFT code, which would usually change the energies only slightly. A capture's relaxation and emission peak are more sensitive to that."}, "notes": ["Charges from +1 to −1 were calculated, in a supercell of 144 atoms whose images lie 12.7 Å apart. There, at one mean-value k-point, away from Γ, VASP relaxed twelve defect structures with PBEsol, and then, with r²SCAN, the best at each charge that the defect held. A relaxation stops, often at its first step in the second functional, once it is predicted to gain under 4 meV more in the first or 8 meV in the second, and that gain is counted. One that runs out of steps may have up to 50 meV left. The size correction (after Kumagai and Oba) uses a static permittivity of 12.9 to 18.3 by axis. Of three sites it is on the one that is lowest at a charge of +1, by 1.59 and 1.93 eV in PBEsol. Its other charges were started only there, and on another site its levels may differ. Of the twelve sites that O has, only three were calculated.", "Only the nearest neighbours are listed, so longer bonds may be left out. In such a compound of Mo, HSE06's gap may be too wide as well as too narrow, and the levels' depths err with it. The edges' error also passes into the formation energies of charged states, and of those with a shallow or localised carrier.", "The remaining notes are on the crystal's structure and ground state.", "r²SCAN puts Cu's and Ag's filled d levels too high, so such a compound's gap is typically 0.8 to 1.5 eV too narrow, and can close."], "structure": {"cell": {"a": 6.346, "b": 11.924, "c": 13.408, "beta": 115.66}, "sites": [["Ag", "4e", 0.0829, 0.213, 0.1255], ["Ag", "4e", 0.3725, 0.7019, 0.8587], ["Mo", "4e", 0.1438, 0.1014, 0.8851], ["Mo", "4e", 0.3759, 0.6019, 0.1311], ["P", "4e", 0.1897, 0.1129, 0.4356], ["P", "4e", 0.3663, 0.5414, 0.6233], ["O", "4e", 0.0373, 0.1644, 0.7556], ["O", "4e", 0.0626, 0.5683, 0.1208], ["O", "4e", 0.1072, 0.9613, 0.8581], ["O", "4e", 0.1492, 0.6164, 0.5959], ["O", "4e", 0.1957, 0.2374, 0.4656], ["O", "4e", 0.2741, 0.6752, 0.0078], ["O", "4e", 0.2918, 0.0704, 0.0624], ["O", "4e", 0.2955, 0.096, 0.3526], ["O", "4e", 0.3342, 0.0509, 0.5429], ["O", "4e", 0.444, 0.7037, 0.2316], ["O", "4e", 0.4765, 0.1083, 0.9174], ["O", "4e", 0.4961, 0.5248, 0.7476]], "relaxed_in": "r²SCAN", "starting_structure": "a calculated one from the Materials Project"}, "values": {"host_band_gap_eV": 3.35, "stable_charges": null, "transition_levels": [{"charges": "+1/0", "above_valence_band_eV": 1.94, "below_conduction_band_eV": 1.41}], "formation_energy_with_fermi_level_at_valence_band_top_eV": {"+1": -1.17, "0": 0.77}, "formation_energy_with_fermi_level_in_mid_gap_eV": 0.51, "growth_for_these_energies": {"favours_the_defect": "most", "chemical_potentials_from_elements_at_0_K_eV": {"Cl": -1.28, "O": -1.58}, "in_equilibrium_with": ["elemental Ag", "solid AgCl from the Materials Project", "solid Mo₂O₂(PO₄)(P₂O₇) from Alexandria", "solid Mo₃O₆(P₂O₇) (structure by analogy)"]}, "unpaired_electrons": {"+1": 0, "0": 1}, "capture_of_a_carrier": {"charge_before": 0, "captures": "hole", "zero_phonon_line_eV": 1.94, "relaxation_energy_eV": 0.72, "mean_phonon_energy_meV": 82, "huang_rhys_factor": null, "classical_barrier_to_nonradiative_capture_eV": null, "emission_peak_if_radiative_eV": 1.22, "emission_width_at_300_K_eV": 0.6}}, "ground_state": {"method": "r²SCAN", "program": "our DFT code", "energy_above_hull_meV_per_atom": 0, "magnetic_order": "none"}, "notes_on_the_results": {"notes": ["Aligned by the mean electrostatic potential, HSE06's valence-band top lies 0.84 eV below r²SCAN's, and its conduction-band bottom 0.37 eV above r²SCAN's, whose gap is 2.15 eV with the supercell's settings. Unless it is said below, a deep level stays put while those edges move, so its depth changes by that edge's shift.", "The formation energies and levels are from single points in our DFT code with r²SCAN, at the same k-point, on the structures that VASP relaxed: the perfect cell's and the defect's at charges of +1, 0 and −1. The elements' energies are our DFT code's too, as the chemical potentials are. The structures, the spins, the orbitals that decide which states count and the relaxation that follows a capture are VASP's. So are r²SCAN's own gap and band edges above, and the energy by which the perfect crystal traps a carrier, which therefore compares only roughly with the energies here.", "It isn't known whether the defect can turn negative.", "At a charge of +1, it has 1 Mo at 2.37 Å and 2 Ag at 2.47 to 2.59 Å, where O had 1 Mo at 1.74 Å and 2 Ag at 2.39 to 2.42 Å, and lies 0.4 Å off the site. At a charge of 0, with one unpaired electron and 79% of the atoms' spin on one Mo, it has 1 Mo at 2.40 Å and 2 Ag at 2.43 to 2.55 Å, where O had 1 Mo at 1.74 Å and 2 Ag at 2.39 to 2.42 Å, and lies 0.4 Å off the site.", "Where a closed shell's last filled and first empty orbitals lay close in energy and were at least partly localised, our DFT code relaxed it in r²SCAN both without spin and as a triplet. For the charge of −1, where they lay 0.04 eV apart, the triplet puts an electron into the conduction band, and so isn't counted as a state of the defect; its total energy is 0.37 eV lower than the closed shell's. With the true, wider gap the defect might hold such a triplet, so the spin at −1 is unsure in r²SCAN. No state with opposed spins and no net moment was sought.", "For the charge of −1 the higher spin is passed over only for how its spread carriers are counted. With the true, wider gap the defect might hold them otherwise than in r²SCAN, and that spin might then be the lower. So the energy at a charge of −1 turns on that, and isn't settled. That leaves the list of stable charges unsettled.", "At a charge of 0 the defect can capture a hole from the valence-band top, which frees 1.94 eV. The atoms then move, by 3.8 amu^½ Å in mass-weighted distance, and give 0.72 eV to phonons, so the emission peaks at 1.22 eV. Of that relaxation, 0.27 eV is the correction for the cell's size, mostly for the ions' polarisation beyond it. The motion and its forces are only those within the cell. By the forces that set off that motion, the phonons' mean energy is 82 meV. That makes the band 0.57 eV wide at half its height in the cold, and 0.60 eV at 300 K. The classical barrier to capture and the Huang–Rhys factor are too sensitive to the small forces that were left on the initial structure to be given. Any error in HSE06's gap passes into these energies. Stiff modes rule the phonons' mean energy, and far softer ones the atoms' motion, so a Huang–Rhys factor made from that energy couldn't be trusted. The hole is taken from its band's edge, though by this method it first traps itself in this crystal, by 0.62 eV, which would lower the zero-phonon line by as much. In our tests in GaN, this method's emission peaks were 0.15 to 0.9 eV too low.", "These numbers aren't settled, and are only for information. The charges that came out stable are +1 and 0. With the Fermi level at the valence-band top, the formation energy came out at 4.21 eV at a charge of −1.", "Cl₂ and O₂ are taken as no richer than at 1000 K and 1 bar, and all else is at 0 K. With the Fermi level less than 1.17 eV above the valence-band top its energy is below zero, so it would form until it had pushed the Fermi level back. The supercell's shape and volume were held, and the strain around this Cl reaches its images, so the formation energies may be too high or too low."]}, "run_times": {"this_property": ["Our DFT code, r²SCAN single point (72 atoms, 12 k-points): 20 s on 16 vCPUs (Intel Xeon).", "Our DFT code, HSE06 single point with band energies (72 atoms, 6 k-points, bands at 1 k-point): 4.4 min on 32 vCPUs (Intel Xeon).", "Our DFT code, r²SCAN single point with band energies (72 atoms, 24 k-points, bands at 4 k-points): 16 s on 16 vCPUs (AMD EPYC).", "Our DFT code, r²SCAN DFPT Γ-point phonons, permittivity and Born charges with their ground state (72 atoms, 20 k-points, further k-points of its own for the field's response): 19 min on 16 vCPUs (Intel Xeon).", "pydefect, finite-size charge corrections, 14 runs: 2 to 3 s each on 4 vCPUs, summing to 29 s.", "Our DFT code, r²SCAN relaxation of a supercell's atoms, to compare its spins (144 atoms, 1 k-point, 2 steps): 4.3 min on 4 vCPUs (Intel Xeon).", "Our DFT code, r²SCAN relaxation of a supercell's atoms, to compare its spins (144 atoms, 1 k-point, spin-polarised, 6 steps): 13 min on 16 vCPUs (Intel Xeon).", "Our DFT code, r²SCAN single point, 4 runs (144 atoms, 1 k-point): from 4.1 min (charged cell) to 7.3 min (spin-polarised) on 4 vCPUs (Intel Xeon), summing to 24 min.", "Its runs, timed or not, include those on the perfect crystal, and any on an element, but not those behind its hull of competing phases."]}}